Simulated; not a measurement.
{"formula": "Co(H2SeO3)2Cl2·2H2O", "space_group": "P2_1/c", "property": "electric field gradients and quadrupole couplings", "method": {"name": "r²SCAN+U+rVV10 (U = 2.3 eV on Co)", "program": "dft", "known_error": "In our tests on 74 crystals, none a known magnet or with a U, 83 quadrupole couplings lay typically 10% from the measured ones, but small ones can be far off, and in four salts with nearly degenerate d orbitals Fe's Mössbauer splittings were mostly 1.6 to 3 times too large."}, "notes": ["The gradients are for atoms at rest. Vzz is the tensor's principal value of largest size. A coupling is the size of eQVzz/h, for the isotope's tabulated quadrupole moment Q (Stone, IAEA, INDC(NDS)-0833, 2021). A site's number counts its element's sites in the structure's order.", "The gradients are those of the magnetic state, whose order, uneven filling of the orbitals or slight distortion can give a site a gradient or an asymmetry that the structure's symmetry forbids. Where it makes a site's atoms differ, the largest is given. An NQR line leaves out the hyperfine field of that order, which would split it.", "Our tests had no ²H. Where water or a CH₃, NH₃ or NH₄ group turns, a measured coupling is an average, and can be far smaller.", "The remaining notes are on the crystal's structure and ground state.", "In our tests on oxides, the gap in r²SCAN with a U missed measured ones by 0.5 eV on average, and was about as often too wide as too narrow.", "r²SCAN+U+rVV10 can choose the wrong magnetic order, or give one to a crystal that really has none."], "caution": "Some of these results are doubtful; see the notes after them.", "values": {"sites": {"Co": {"Vzz_1e21_V_per_m2": -11.3, "asymmetry": 0.6, "isotope": "59Co", "quadrupole_coupling_size_MHz": 115, "highest_NQR_line_MHz": 23.7}, "H1": {"Vzz_1e21_V_per_m2": 3.27, "asymmetry": 0.13, "isotope": "2H", "quadrupole_coupling_size_MHz": 0.226, "highest_NQR_line_MHz": 0.177}, "H2": {"Vzz_1e21_V_per_m2": 3.65, "asymmetry": 0.12, "isotope": "2H", "quadrupole_coupling_size_MHz": 0.252, "highest_NQR_line_MHz": 0.197}, "H3": {"Vzz_1e21_V_per_m2": 3.25, "asymmetry": 0.11, "isotope": "2H", "quadrupole_coupling_size_MHz": 0.225, "highest_NQR_line_MHz": 0.175}, "H4": {"Vzz_1e21_V_per_m2": 3.63, "asymmetry": 0.13, "isotope": "2H", "quadrupole_coupling_size_MHz": 0.251, "highest_NQR_line_MHz": 0.196}, "Se": {"Vzz_1e21_V_per_m2": -35.5, "asymmetry": 0.24}, "Cl": {"Vzz_1e21_V_per_m2": 5.23, "asymmetry": 0.76, "Vzz_axis": "towards a neighbouring Co", "isotope": "35Cl", "quadrupole_coupling_size_MHz": 10.3, "highest_NQR_line_MHz": 5.64}, "O1": {"Vzz_1e21_V_per_m2": -14.3, "asymmetry": 0.79, "isotope": "17O", "quadrupole_coupling_size_MHz": 8.83, "highest_NQR_line_MHz": 2.42}, "O2": {"Vzz_1e21_V_per_m2": 14.7, "asymmetry": 0.09, "isotope": "17O", "quadrupole_coupling_size_MHz": 9.1, "highest_NQR_line_MHz": 2.72}, "O3": {"Vzz_1e21_V_per_m2": -14.5, "asymmetry": 0.65, "isotope": "17O", "quadrupole_coupling_size_MHz": 8.98, "highest_NQR_line_MHz": 2.52}, "O4": {"Vzz_1e21_V_per_m2": -14.1, "asymmetry": 0.96, "isotope": "17O", "quadrupole_coupling_size_MHz": 8.75, "highest_NQR_line_MHz": 2.33}}}, "structure": {"cell": {"a": 5.088, "b": 14.396, "c": 6.338, "beta": 93.11}, "sites": [["Co", "2a", 0, 0, 0], ["H", "4e", 0.0888, 0.1915, 0.1973], ["H", "4e", 0.2406, 0.5631, 0.1602], ["H", "4e", 0.2797, 0.7375, 0.6815], ["H", "4e", 0.4272, 0.5856, 0.3593], ["Se", "4e", 0.3039, 0.1722, 0.7755], ["Cl", "4e", 0.2338, 0.5554, 0.8184], ["O", "4e", 0.0574, 0.2407, 0.3017], ["O", "4e", 0.2465, 0.1177, 0.0017], ["O", "4e", 0.2442, 0.5741, 0.3124], ["O", "4e", 0.4536, 0.749, 0.6242]], "relaxed_in": "r²SCAN+U+rVV10 (U = 2.3 eV on Co)", "starting_structure": "a calculated one from the Materials Project"}, "ground_state": {"method": "r²SCAN+U+rVV10", "program": "dft", "energy_above_hull_meV_per_atom": 0, "magnetic_order": "antiferromagnetic"}, "notes_on_the_results": {"notes": ["By Löwdin's projections, Cl's p orbital along the axis of Vzz holds 1.83 electrons, and the two across it 1.91 each on average. These counts move charge from anions to cations, so they compare only between sites with like neighbours, and to about 0.03 electron. In our tests an imbalance of under 0.2 electron followed the gradient poorly.", "Where the asymmetry is near 1, Vzz's sign and axis say little.", "The remaining notes are on the crystal's structure and ground state.", "The electrons with a U may settle in several states, and this is the lowest that a search found in this cell."]}, "run_times": {"this_property": ["r²SCAN+U+rVV10 single point with electric field gradients (84 atoms, 48 k-points, spin-polarised): 4.0 min on 16 vCPUs (AMD EPYC).", "r²SCAN+U+rVV10 single point (84 atoms, 48 k-points, spin-polarised): 4.2 min on 16 vCPUs (AMD EPYC).", "Together these used 2.2 vCPU-hours."]}}